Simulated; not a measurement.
{"material": "amorphous SiO₂/largely crystalline HfO₂ with an oxide layer of 50% Ce and 50% W", "family": "dipole layers between amorphous silica and largely crystalline hafnia", "design": {"dopant": "Ce", "codopant": "W", "share": 50}, "added_cations_1e14_per_cm2": {"Ce": 3.63, "W": 3.63}, "method": "Learned potentials made this structure. NEP89 quenched the two films, and PET-MAD relaxed them, and then, with every mass set to 25 u, melted the middle of the stack at 5000 K, held it at 3200 K for 4.5 ps, cooled it to 1400 K in 9 ps and then to 100 K, and relaxed it. r²SCAN at 500 eV (PAW, Γ point, dipole correction) then relaxed it for up to 12 steps, towards 0.12 eV/Å. Atoms tagged 0 stayed where the potentials put them, and those tagged 2 moved as one body. The undoped stacks' and crystalline oxides' values were calculated beforehand in the DFT code, with the same PAW files. A threshold shift is the vacuum step of a blank, which is the same stack with a layer of HfO₂, less this stack's.", "check_against_measurements": "This method missed its check: for six elements, differences between mean shifts were 0.32 V off, where 0.25 was allowed and predicting no change gives 0.44. That supports a large change's direction, and not its size. The other quantities are unchecked. No measured shift was compared for Ce. No measured shift was compared for W.", "limits": "There is no silicon channel, gate metal or fixed charge, and the layer was put at the interface by hand. The potentials have no explicit long-range electrostatics. PET-MAD's energies favour large dipoles more than r²SCAN's do, so it probably exaggerates differences between layers. The slab's free faces can set its gap. The melt's height is fixed by an assumed volume for each oxide, which the added thickness mostly repeats.", "note": "This is one small glass. Its step scatters from glass to glass by 0.6 to 1.2 V, depending on the layer, so only the mean of many is a prediction. A state's shares are as the DFT code divides it among the atoms, and another division would give other shares.", "zero_of_the_shifts": "The blank only adds HfO₂ to HfO₂, which should shift nothing, yet its vacuum step lies 0.26 ± 0.05 V from that of the stack with no layer, for an unknown cause. So the zero of these shifts is unsure by about that much, and those from the blank were mostly more negative than the measured ones.", "threshold_shift_of_all_cells_V": {"mean": -0.465, "standard_error": 0.059, "cells": 124, "mean_from_the_stack_with_no_layer": -0.196}, "r2SCAN": {"vacuum_step_hafnia_less_silica_eV": -0.463, "slab_gap_eV": 0.801, "highest_filled_state_shares": {"O": 0.94, "Si": 0.0, "Hf": 0.04, "Ce": 0.01, "W": 0.01}, "lowest_empty_state_shares": {"O": 0.04, "Si": 0.0, "Hf": 0.0, "Ce": 0.96, "W": 0.0}, "threshold_shift_V": -0.827, "largest_force_left_eV_per_angstrom": 0.072, "dopants": {"Ce": {"effective_coordination_number": 4.52, "oxygen_bond_angstrom": 2.188, "share_of_its_oxygens_on_Si": 0.21, "share_of_its_oxygens_on_Hf": 0.26}, "W": {"effective_coordination_number": 4.16, "oxygen_bond_angstrom": 1.802, "share_of_its_oxygens_on_Si": 0.0, "share_of_its_oxygens_on_Hf": 0.41}}, "Si_O_Si_bridges": 46, "oxygens_on_one_Si": 4, "O_O_bonds": 0}, "structure_from_the_learned_potentials": {"cell_angstrom": [10.5, 10.5, 30.0], "elements": "O O O Si O Si Si Si Si O O O Si O O Si O O Si O Si O O Si O Si O Si O Si O O O O O Si O O Si O Si O O O O O O Si O O O O O O O Si O Si Si Si Si O Si O O O O O Si O O O O Hf O Hf Hf O O O O O O O O O Hf Hf O O O Hf O Hf O O O O Hf O Hf O O O Hf O Hf Hf O O O O Hf Hf Hf O Hf Hf O Hf O O O Hf Hf Hf O O O Hf O Hf O O O O O O O O Hf O O O Ce Ce O O O O O O O O O W O O O W W O Ce O O O O O Ce W O O", "tags": "1010011110010111110000110000100011111101010100100001000111101011010101002212212212222111212111222221221121112122122111121111221212211121211112221111111111111111111111111111", "positions_angstrom": [[2.899, 5.233, 10.07], [8.64, 5.703, 7.472], [2.198, 9.81, 9.093], [5.654, 4.928, 6.662], [6.681, 10.021, 8.772], [5.998, 0.955, 9.031], [0.616, 4.033, 11.875], [3.17, 5.277, 11.684], [1.596, 4.804, 9.191], [6.353, 4.644, 8.109], [8.553, 8.902, 7.354], [1.379, 2.623, 12.186], [1.719, 0.686, 8.453], [5.669, 1.297, 12.187], [8.43, 6.13, 11.93], [9.349, 10.326, 11.361], [4.678, 0.575, 9.889], [8.339, 0.98, 11.917], [2.967, 1.622, 5.884], [2.766, 3.223, 5.573], [8.082, 9.222, 8.851], [2.188, 3.916, 7.942], [8.064, 7.762, 9.623], [1.618, 1.268, 11.314], [8.873, 7.211, 5.325], [7.969, 4.474, 8.319], [9.904, 9.843, 5.313], [2.728, 4.519, 6.527], [1.592, 5.302, 12.318], [0.227, 0.651, 5.854], [0.451, 7.987, 6.694], [4.494, 1.259, 5.391], [7.332, 3.457, 12.103], [9.092, 10.135, 9.753], [8.065, 5.025, 9.831], [2.617, 8.278, 9.343], [1.547, 1.65, 9.743], [6.138, 6.832, 10.977], [8.563, 2.838, 5.931], [3.063, 0.712, 11.853], [8.208, 5.837, 5.901], [6.893, 1.95, 9.959], [2.876, 1.287, 7.478], [7.526, 5.052, 14.147], [8.455, 3.114, 7.545], [5.592, 3.574, 5.797], [3.891, 3.967, 12.201], [9.53, 8.482, 6.14], [0.432, 0.506, 7.47], [6.58, 5.996, 5.854], [1.726, 0.815, 5.192], [1.578, 7.797, 10.504], [4.114, 5.325, 6.788], [0.811, 6.047, 8.481], [7.326, 1.817, 5.516], [7.664, 6.479, 10.531], [4.961, 9.221, 11.922], [4.596, 0.26, 11.479], [4.811, 7.722, 11.233], [1.43, 6.865, 7.229], [7.079, 1.96, 11.587], [1.761, 5.754, 6.078], [8.224, 4.683, 12.777], [0.512, 4.159, 10.24], [8.563, 4.352, 5.245], [3.853, 6.707, 12.086], [5.712, 1.647, 7.629], [4.144, 8.103, 9.828], [5.797, 2.002, 6.058], [9.259, 8.922, 12.131], [2.737, 7.598, 7.859], [9.898, 2.016, 5.55], [8.229, 3.082, 22.995], [9.703, 10.081, 24.379], [4.357, 8.365, 20.922], [9.704, 3.081, 24.379], [1.865, 8.331, 23.276], [6.846, 8.262, 21.238], [0.498, 4.829, 24.747], [2.978, 6.581, 22.992], [9.757, 4.094, 12.705], [5.699, 6.583, 22.798], [8.557, 1.332, 24.808], [3.306, 4.831, 24.806], [8.227, 6.584, 22.996], [1.619, 6.778, 19.167], [5.415, 3.195, 20.695], [3.017, 8.384, 19.44], [0.498, 8.332, 24.75], [1.31, 4.781, 20.916], [5.698, 10.081, 22.798], [5.591, 10.115, 20.675], [1.837, 8.58, 13.756], [0.357, 6.723, 20.7], [0.452, 3.08, 22.791], [5.746, 1.33, 24.755], [2.98, 3.081, 22.991], [8.558, 8.333, 24.808], [4.452, 3.08, 24.382], [1.617, 10.155, 19.036], [7.116, 1.332, 23.283], [3.305, 1.332, 24.805], [4.379, 1.303, 20.89], [7.281, 7.762, 14.993], [7.117, 4.832, 23.282], [9.86, 9.114, 18.901], [5.498, 6.582, 20.668], [0.256, 9.99, 20.656], [0.449, 10.08, 22.792], [4.23, 4.992, 20.956], [0.45, 6.582, 22.793], [8.559, 4.834, 24.807], [8.211, 8.186, 19.71], [7.114, 8.332, 23.285], [1.868, 4.829, 23.276], [1.7, 8.408, 21.102], [0.244, 2.839, 20.583], [2.999, 1.323, 19.402], [6.411, 5.177, 16.952], [4.449, 10.08, 24.382], [9.599, 8.358, 21.224], [3.255, 0.201, 14.571], [6.796, 6.839, 19.097], [2.873, 5.044, 19.349], [1.866, 1.331, 23.276], [9.703, 6.582, 24.379], [6.472, 1.004, 17.628], [5.747, 4.83, 24.752], [9.23, 0.993, 17.827], [4.45, 6.58, 24.382], [5.702, 3.08, 22.798], [7.946, 1.491, 19.23], [10.152, 3.894, 16.829], [9.114, 3.366, 19.594], [3.305, 8.331, 24.804], [2.376, 4.5, 17.457], [0.498, 1.332, 24.747], [6.847, 1.419, 21.119], [6.779, 4.88, 21.088], [1.631, 1.279, 21.113], [0.147, 10.25, 17.37], [2.977, 10.081, 22.992], [8.226, 10.082, 22.995], [5.746, 8.331, 24.757], [7.866, 4.921, 18.58], [3.678, 2.656, 13.998], [1.085, 1.356, 16.651], [8.936, 6.662, 16.998], [7.24, 9.981, 19.452], [5.431, 1.617, 15.128], [4.206, 10.065, 19.066], [3.813, 3.201, 19.385], [1.935, 8.964, 16.566], [4.097, 6.664, 19.018], [6.614, 3.115, 19.055], [1.232, 3.203, 16.798], [3.622, 1.585, 17.348], [9.24, 6.269, 19.721], [1.309, 2.643, 18.904], [8.955, 7.596, 15.519], [5.053, 0.762, 16.637], [4.718, 9.517, 16.344], [5.772, 5.892, 15.24], [9.572, 1.099, 20.608], [9.623, 9.225, 15.906], [10.018, 6.856, 14.27], [4.488, 4.228, 14.887], [0.42, 0.237, 11.62], [0.51, 7.684, 12.394], [3.019, 9.004, 15.142], [1.844, 3.295, 15.081], [4.045, 7.534, 14.944]]}, "structure_after_r2SCAN": {"cell_angstrom": [10.5, 10.5, 30.0], "elements": "O O O Si O Si Si Si Si O O O Si O O Si O O Si O Si O O Si O Si O Si O Si O O O O O Si O O Si O Si O O O O O O Si O O O O O O O Si O Si Si Si Si O Si O O O O O Si O O O O Hf O Hf Hf O O O O O O O O O Hf Hf O O O Hf O Hf O O O O Hf O Hf O O O Hf O Hf Hf O O O O Hf Hf Hf O Hf Hf O Hf O O O Hf Hf Hf O O O Hf O Hf O O O O O O O O Hf O O O Ce Ce O O O O O O O O O W O O O W W O Ce O O O O O Ce W O O", "tags": "1010011110010111110000110000100011111101010100100001000111101011010101002212212212222111212111222221221121112122122111121111221212211121211112221111111111111111111111111111", "positions_angstrom": [[2.944, 5.244, 10.048], [8.64, 5.703, 7.472], [2.216, 9.816, 9.072], [5.654, 4.928, 6.662], [6.681, 10.021, 8.772], [6.03, 0.972, 9.036], [0.704, 4.072, 11.879], [3.236, 5.328, 11.658], [1.622, 4.819, 9.19], [6.353, 4.644, 8.109], [8.553, 8.902, 7.354], [1.463, 2.665, 12.177], [1.719, 0.686, 8.453], [5.719, 1.333, 12.196], [8.396, 6.107, 11.943], [9.425, 10.277, 11.365], [4.714, 0.628, 9.903], [8.374, 0.897, 11.926], [2.967, 1.622, 5.884], [2.766, 3.223, 5.573], [8.082, 9.222, 8.851], [2.188, 3.916, 7.942], [8.042, 7.761, 9.624], [1.668, 1.307, 11.318], [8.873, 7.211, 5.325], [7.969, 4.474, 8.319], [9.904, 9.843, 5.313], [2.728, 4.519, 6.527], [1.682, 5.334, 12.314], [0.227, 0.651, 5.854], [0.451, 7.987, 6.694], [4.494, 1.259, 5.391], [7.424, 3.42, 12.148], [9.124, 10.098, 9.762], [8.072, 5.02, 9.828], [2.679, 8.304, 9.318], [1.558, 1.659, 9.737], [6.135, 6.827, 10.979], [8.563, 2.838, 5.931], [3.088, 0.696, 11.826], [8.208, 5.837, 5.901], [6.964, 1.939, 9.964], [2.876, 1.287, 7.478], [7.75, 5.051, 14.211], [8.455, 3.114, 7.545], [5.592, 3.574, 5.797], [4.04, 4.079, 12.198], [9.53, 8.482, 6.14], [0.432, 0.506, 7.47], [6.58, 5.996, 5.854], [1.726, 0.815, 5.192], [1.67, 7.814, 10.494], [4.114, 5.325, 6.788], [0.811, 6.047, 8.481], [7.326, 1.817, 5.516], [7.67, 6.472, 10.539], [5.024, 9.261, 11.9], [4.632, 0.304, 11.49], [4.848, 7.772, 11.204], [1.43, 6.865, 7.229], [7.158, 1.934, 11.595], [1.761, 5.754, 6.078], [8.315, 4.675, 12.784], [0.554, 4.188, 10.251], [8.563, 4.352, 5.245], [3.812, 6.815, 12.036], [5.712, 1.647, 7.629], [4.214, 8.162, 9.781], [5.797, 2.002, 6.058], [9.475, 8.868, 12.138], [2.737, 7.598, 7.859], [9.898, 2.016, 5.55], [8.94, 3.205, 23.088], [10.414, 10.204, 24.473], [5.063, 8.474, 21.022], [10.415, 3.204, 24.473], [2.576, 8.454, 23.37], [7.551, 8.385, 21.323], [1.209, 4.952, 24.841], [3.689, 6.704, 23.085], [9.849, 4.119, 12.7], [6.41, 6.706, 22.892], [9.268, 1.456, 24.902], [4.017, 4.954, 24.9], [8.938, 6.707, 23.089], [2.323, 6.908, 19.266], [6.123, 3.303, 20.79], [3.728, 8.5, 19.55], [1.209, 8.455, 24.844], [2.015, 4.902, 21.004], [6.409, 10.204, 22.892], [6.289, 10.229, 20.772], [2.305, 8.787, 13.791], [1.06, 6.847, 20.795], [1.163, 3.204, 22.885], [6.457, 1.454, 24.848], [3.691, 3.204, 23.085], [9.269, 8.456, 24.902], [5.163, 3.203, 24.475], [2.312, 10.283, 19.104], [7.826, 1.456, 23.377], [4.016, 1.455, 24.898], [5.081, 1.418, 20.976], [7.821, 7.874, 15.266], [7.828, 4.955, 23.375], [10.557, 9.235, 18.986], [6.206, 6.699, 20.76], [0.967, 10.109, 20.754], [1.16, 10.203, 22.886], [4.932, 5.116, 21.048], [1.161, 6.705, 22.886], [9.27, 4.957, 24.901], [8.914, 8.306, 19.808], [7.824, 8.456, 23.378], [2.578, 4.953, 23.37], [2.406, 8.536, 21.191], [0.944, 2.95, 20.701], [3.706, 1.443, 19.493], [7.063, 5.216, 17.085], [5.16, 10.204, 24.476], [10.301, 8.484, 21.316], [3.832, 0.399, 14.429], [7.506, 6.952, 19.183], [3.566, 5.155, 19.462], [2.577, 1.455, 23.369], [10.414, 6.705, 24.473], [7.203, 1.108, 17.6], [6.458, 4.954, 24.846], [9.926, 1.11, 17.91], [5.161, 6.703, 24.476], [6.412, 3.204, 22.891], [8.652, 1.587, 19.33], [10.759, 4.009, 17.056], [9.818, 3.47, 19.718], [4.016, 8.454, 24.898], [3.033, 4.629, 17.554], [1.208, 1.455, 24.841], [7.55, 1.531, 21.213], [7.489, 4.996, 21.148], [2.338, 1.398, 21.196], [0.836, 10.37, 17.466], [3.688, 10.205, 23.086], [8.937, 10.205, 23.089], [6.456, 8.454, 24.851], [8.583, 5.013, 18.701], [4.147, 2.857, 14.068], [1.78, 1.498, 16.771], [9.641, 6.741, 17.093], [7.921, 10.104, 19.533], [5.986, 1.91, 15.149], [4.905, 10.179, 19.158], [4.519, 3.323, 19.481], [2.592, 9.175, 16.538], [4.8, 6.78, 19.101], [7.32, 3.194, 19.148], [1.849, 3.344, 16.951], [4.338, 1.733, 17.434], [9.951, 6.4, 19.809], [2.003, 2.778, 19.007], [9.534, 7.718, 15.655], [5.746, 0.972, 16.644], [5.316, 9.763, 16.245], [6.246, 6.031, 15.484], [10.28, 1.206, 20.694], [10.266, 9.325, 15.999], [10.446, 6.97, 14.279], [4.88, 4.526, 14.878], [0.479, 0.258, 11.626], [0.899, 7.894, 12.502], [3.616, 9.227, 15.084], [2.36, 3.465, 15.184], [4.618, 7.756, 14.843]]}, "run_times": ["melt and quench of 2 cells with the learned potential PET-MAD, 64 runs (172 atoms): 3,196 to 5,453 s each on 4 vCPUs (AMD EPYC).", "r²SCAN relaxation, 128 runs (172 atoms): 432 to 8,788 s each on 16 vCPUs (AMD EPYC, Intel Xeon).", "HSE06 single point, 4 runs (172 atoms): 599 to 1,943 s each on 16 vCPUs (AMD EPYC, Intel Xeon)."]}